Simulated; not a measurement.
{"formula": "Cu2GeS3", "space_group": "Cc", "property": "the gap in a hybrid made for molecules, with unscreened exchange at long range", "method": {"name": "a long-range corrected hybrid, starting from the crystal as relaxed in r²SCAN", "program": "dft", "settings": {"hybrid": "CAM-B3LYP"}, "run_in": "CAM-B3LYP", "as_run": ["The DFT code calculated the crystal as relaxed in r²SCAN, with no atom moved, in CAM-B3LYP, which has 19% exact exchange at short range and 65% at long range, with parameters fitted to molecules."], "in_general": "CAM-B3LYP (Yanai et al., 2004) and LC-ωPBE (Vydrov and Scuseria, 2006) lack a crystal's screening. Spin–orbit coupling and zero-point motion are left out. Allowing for those, in our tests CAM-B3LYP's gaps were 1 to 3 eV too wide in semiconductors and main-group oxides, and LC-ωPBE's 4 to 5, reaching 5 and 7 with partly filled d shells. CAM-B3LYP was within about 1 eV in alkali halides and alkaline-earth fluorides. The DFT code gives the levels and the moments. Our own scripts find the band edges, taking levels between the k-mesh's points from a like hybrid of shorter range."}, "notes": ["The DFT code calculated the crystal as relaxed in r²SCAN, with no atom moved, in CAM-B3LYP, which has 19% exact exchange at short range and 65% at long range, with parameters fitted to molecules."], "structure": {"cell": {"a": 6.423, "b": 11.211, "c": 6.443, "beta": 109.05}, "sites": [["Cu", "4a", 0, 0.0848, 0], ["Cu", "4a", 0.0043, 0.2521, 0.4993], ["Ge", "4a", 0.02, 0.4126, 0.0186], ["S", "4a", 0.3796, 0.0824, 0.1328], ["S", "4a", 0.3807, 0.2471, 0.6259], ["S", "4a", 0.384, 0.4155, 0.1243]], "relaxed_in": "r²SCAN", "starting_structure": "a calculated one from the Materials Project"}, "values": {"band_gap_by_CAM-B3LYP_in_eV": 3.79}, "notes_on_the_results": {"notes": ["Band gap (CAM-B3LYP): 3.79 eV, direct, at Γ. r²SCAN's own gap is 0.43 eV, and direct."]}, "run_times": {"this_calculation": ["CAM-B3LYP single point (12 atoms, 80 k-points): 1.8 min on 16 vCPUs (AMD EPYC).", "The DFT code, double-range-separated hybrid single point with band energies (12 atoms, 80 k-points, bands at 5 k-points): 2.3 min on 16 vCPUs (AMD EPYC).", "Together these used 66 vCPU-minutes."]}}